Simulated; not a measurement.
{"formula": "CsAg2AuBr8", "space_group": "P-1", "property": "electric field gradients and quadrupole couplings", "method": {"name": "r²SCAN+rVV10", "program": "dft", "known_error": "These runs use's own PAW data, which differ from the ground state's."}, "notes": ["The gradients are for atoms at rest. Vzz is the tensor's principal value of largest size. A coupling is the size of eQVzz/h, for the isotope's tabulated quadrupole moment Q (Stone, IAEA, INDC(NDS)-0833, 2021). A site's number counts its element's sites in the structure's order.", "Spin–orbit coupling is left out, which can move the gradients at and beside Au. In our tests it moved some heavy elements' by next to nothing, and Bi's in Bi₂Se₃ by over half.", "The remaining notes are on the crystal's structure and ground state.", "r²SCAN+rVV10 puts Cu's and Ag's filled d levels too high, so such a compound's gap is typically 1 to 2 eV too narrow, and can close."], "caution": "Some of these results are doubtful; see the notes after them.", "values": {"sites": {"Cs": {"Vzz_1e21_V_per_m2": -5.22, "asymmetry": 0.33, "isotope": "133Cs", "quadrupole_coupling_size_MHz": 0.433, "highest_NQR_line_MHz": 0.092}, "Ag": {"Vzz_1e21_V_per_m2": -6.97, "asymmetry": 0.83}, "Au": {"Vzz_1e21_V_per_m2": 4.76, "asymmetry": 0.77, "Vzz_axis": "at 89° to its shortest bond (to Br)", "isotope": "197Au", "quadrupole_coupling_size_MHz": 62.9, "highest_NQR_line_MHz": 34.4}, "Br1": {"Vzz_1e21_V_per_m2": 56.6, "asymmetry": 0.3, "isotope": "79Br", "quadrupole_coupling_size_MHz": 422, "highest_NQR_line_MHz": 214}, "Br2": {"Vzz_1e21_V_per_m2": 51.4, "asymmetry": 0.55, "isotope": "79Br", "quadrupole_coupling_size_MHz": 384, "highest_NQR_line_MHz": 201}, "Br3": {"Vzz_1e21_V_per_m2": -19.8, "asymmetry": 0.56, "isotope": "79Br", "quadrupole_coupling_size_MHz": 148, "highest_NQR_line_MHz": 77.8}, "Br4": {"Vzz_1e21_V_per_m2": 90.5, "asymmetry": 0.03, "isotope": "79Br", "quadrupole_coupling_size_MHz": 675, "highest_NQR_line_MHz": 338}}}, "structure": {"cell": {"a": 6.691, "b": 7.644, "c": 7.869, "alpha": 91.92, "beta": 74.13, "gamma": 77.82}, "sites": [["Cs", "1a", 0, 0, 0], ["Ag", "2i", 0.4642, 0.5376, 0.2313], ["Au", "1g", 0, 0.5, 0.5], ["Br", "2i", 0.139, 0.4529, 0.7598], ["Br", "2i", 0.1377, 0.7724, 0.4509], ["Br", "2i", 0.4405, 0.2511, 0.0508], ["Br", "2i", 0.4788, 0.0693, 0.3683]], "relaxed_in": "r²SCAN+rVV10", "starting_structure": "a calculated one from the Alexandria database"}, "ground_state": {"method": "r²SCAN+rVV10", "program": "dft", "energy_above_hull_meV_per_atom": 55, "magnetic_order": "none"}, "notes_on_the_results": {"notes": ["By Löwdin's projections in the DFT code, Au's d orbitals hold 9.39 electrons, and dxy + dx²−y² − (dxz + dyz)/2 − dz² is −0.45, with z along the axis of Vzz. These counts move charge from anions to cations, so they compare only between sites with like neighbours, and to about 0.03 electron. A positive imbalance makes Vzz more positive, but uneven p orbitals, which aren't counted, often outweigh it.", "The gradient at Au is less sure than the known error says. Those of linear gold(I) were 11 to 38% too small, and those of square-planar gold(III) up to 1.9 mm/s off, most of all where the measured one is near zero.", "Where the asymmetry is near 1, Vzz's sign and axis say little.", "The remaining notes are on the crystal's structure and ground state.", "The crystal's relaxation moved far from the starting structure."]}, "run_times": {"this_property": ["r²SCAN+rVV10 single point with electric field gradients (12 atoms, 120 k-points): 75 s on 4 vCPUs (Intel Xeon).", "r²SCAN+rVV10 single point (12 atoms, 120 k-points): 25 s on 16 vCPUs (Intel Xeon).", "Together these used 12 vCPU-minutes."]}}